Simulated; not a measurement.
{"formula": "YSbSe3", "space_group": "P2_1/m", "property": "point defect", "of": {"defect": "Mg on Y's site"}, "method": {"name": "HSE06 supercell at one k-point, with the atoms held where r²SCAN+rVV10 left them after a search in PBEsol, and corrected for its size", "program": "VASP 6.6.1, with our DFT code for the band gap and the permittivities, and pydefect 0.10.1 for the correction"}, "notes": ["Charges from +1 to −1 were calculated, in a supercell of 50 atoms whose images lie 10.9 Å apart. There, at one mean-value k-point, away from Γ, VASP relaxed nine defect structures with PBEsol, and then, with r²SCAN+rVV10, the best at each charge that the defect held. A relaxation stops, often at its first step in the second functional, once it is predicted to gain under 4 meV more in the first or 8 meV in the second, and that gain is counted. One that runs out of steps may have up to 50 meV left. The size correction (after Kumagai and Oba) uses a static permittivity of 8 to 28 by axis.", "Only the nearest neighbours are listed, so longer bonds may be left out.", "A shallow level's depth isn't the hybrid's own, since the model takes its mass and permittivity from the study in r²SCAN.", "The remaining notes are on the crystal's structure and ground state.", "Without spin–orbit coupling, a narrow gap in r²SCAN+rVV10 of a compound of Sb, Te, Hg or Tl can be too wide as well as too narrow."], "caution": "Some of these results are doubtful; see the notes after them.", "structure": {"cell": {"a": 7.237, "b": 4.044, "c": 9.69, "beta": 90.37}, "sites": [["Y", "2e", 0.0745, 0.25, 0.1839], ["Sb", "2e", 0.4128, 0.25, 0.7979], ["Se", "2e", 0.1, 0.25, 0.6569], ["Se", "2e", 0.4211, 0.25, 0.3424], ["Se", "2e", 0.7718, 0.25, 0.9921]], "relaxed_in": "r²SCAN+rVV10", "starting_structure": "a calculated one from the Alexandria database"}, "values": {"host_band_gap_eV": 1.33, "stable_charges": [0, -1], "transition_levels": [{"charges": "0/-1", "above_valence_band_eV": 0.04, "below_conduction_band_eV": 1.3, "kind": "shallow acceptor"}]}, "ground_state": {"method": "r²SCAN+rVV10", "program": "our DFT code", "energy_above_hull_meV_per_atom": 30, "magnetic_order": "none"}, "notes_on_the_results": {"notes": ["VASP then ran HSE06 on two of the defect's structures and on the perfect cell, with the atoms held. Those are the states that were stable in r²SCAN or might become so, and the hybrid hasn't tested any other charge. The valence-band top is the perfect cell's highest level, moved by r²SCAN's step from its k-point to the true top, and the gap of 1.3 eV is HSE06's by our DFT code. These values leave out spin–orbit coupling, which narrows the ground state's gap by 0.05 eV.", "As the Fermi level rises through the gap, the defect's charge goes from 0 to −1. (0/−1) is shallow: no deeper state of its hole was found, and a hydrogen-like model with a calculated band mass of 0.69 free-electron masses binds it by roughly 0.035 eV. No positive state was found to be stable in the gap.", "Counting from the valence-band top, the study from r²SCAN+rVV10's energies, in the same gap, has (0/−1) shallow, about 0.035 eV from the valence-band top by a hydrogen-like model.", "At a charge of −1, it has 6 Se at 2.72 to 2.88 Å, where Y had 6 Se at 2.84 to 2.93 Å.", "In HSE06 some of the charge is in a band at a charge of 0, so that state is left out.", "These further numbers aren't settled. A state at a charge of 0 isn't counted, since some of the charge is in a band. If it is counted, then by HSE06's own states, at 0 and −1, (0/−1) lies 0.02 eV above the valence-band top. The energy of so spread a hole depends on the cell. At its one k-point, the perfect crystal's highest filled level lies 0.25 eV below the valence-band top, and the hole gains up to 0.09 eV by exchange with itself."], "on_the_method": {"known_error": "Only two deep acceptors' levels were checked, which were 0.06 and 0.13 eV deeper than measured."}}, "run_times": {"this_property": ["Our DFT code, r²SCAN single point, 2 runs (10 atoms): 13 s (36 k-points) and 20 s (140 k-points) on 4 vCPUs (AMD EPYC).", "Our DFT code, r²SCAN single point with band energies (10 atoms, 36 k-points, bands at 86 k-points): 12 s on 16 vCPUs (AMD EPYC).", "Our DFT code, r²SCAN single point with band energies, 2 runs (10 atoms, 36 k-points): 12 s (bands at 22 k-points) and 22 s (bands at 29 k-points) on 4 vCPUs (AMD EPYC).", "Our DFT code, HSE06 single point with band energies (10 atoms, 72 k-points, bands at 3 k-points): 4.0 min on 16 vCPUs (Intel Xeon).", "Our DFT code, r²SCAN single point with band energies (10 atoms, 72 k-points, bands at 4 k-points): 11 s on 4 vCPUs (Intel Xeon 6975P-C).", "Our DFT code, r²SCAN DFPT Γ-point phonons, permittivity and Born charges with their ground state (10 atoms, 96 k-points, further k-points of its own for the field's response): 68 s on 16 vCPUs (AMD EPYC).", "pydefect, finite-size charge corrections, 9 runs: 2 s each on 4 vCPUs, summing to 18 s.", "Its runs, timed or not, include those on the perfect crystal, and the semilocal search for the defect's structures."]}}